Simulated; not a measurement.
{"material": "amorphous Si₅₄Ca₂₇La₁₉ oxide", "nominal_atomic_percent": {"Ca": 10.25, "La": 7.21, "O": 62.05, "Si": 20.49}, "how_its_cells_were_made": "The learned potential PET-MAD-S 1.6 cooled 6 melts of about 101 atoms (starting temperature 3600 to 4200 K) at 80 to 93 K/ps, with its pressure corrected to DFT's, to 45% of their starting temperature, and then to 300 K in a few ps. VASP, in r²SCAN+rVV10 without spin, then relaxed each glass's atoms and volume at 0 K. Springs kept the hot anions from pairing. So fast a quench leaves more disorder than a real glass has, and the composition may really crystallise or unmix.", "cell": "Number 6 of 6. One cell's values scatter about the glass's.", "atoms_in_the_cell": {"Ca": 10, "La": 8, "O": 62, "Si": 20}, "structure": {"method": "A learned potential's quench, last relaxed in r²SCAN+rVV10 by our DFT code.", "cubic_cell_side_angstrom": 11.173, "positions_angstrom": {"Ca": [[9.81, 6.1, 2.87], [9.52, 5.57, 6.1], [10.6, 1.86, 2.78], [1.91, 3.9, 4.06], [0.66, 10.39, 7.45], [10.51, 9.36, 4.27], [6.83, 6.78, 7.58], [7.74, 1.78, 0.42], [5.69, 10.04, 9.6], [5.16, 0.82, 5.61]], "La": [[8.12, 9.15, 1.41], [10.71, 6.97, 9.24], [0.46, 1.99, 9.69], [2.86, 5.09, 0.83], [3.79, 4.44, 8.53], [4.2, 6.52, 5.47], [8.74, 1.04, 7.01], [4.86, 10.37, 2.27]], "O": [[2.5, 4.9, 6.22], [2.72, 5.89, 3.38], [7.66, 4.08, 10.34], [3.41, 2.97, 10.74], [9.34, 8.75, 10.22], [5.73, 2.33, 9.79], [9.29, 11.02, 3.12], [4.77, 6.14, 0.11], [0.17, 3.81, 5.88], [0.17, 5.8, 7.39], [7.16, 3.03, 7.86], [1.54, 7.32, 1.66], [6.52, 6.8, 5.13], [1.28, 10.01, 5.32], [5.56, 2.63, 1.15], [7.29, 0.67, 4.88], [8.59, 4.62, 4.22], [8.54, 5.28, 8.18], [9.78, 10.05, 6.32], [7.02, 0.15, 2.11], [9.15, 7.6, 7.23], [2.73, 8.4, 3.8], [0.94, 1.07, 1.26], [8.01, 9.79, 8.22], [2.51, 10.92, 3.13], [3.27, 8.94, 9.63], [4.72, 0.43, 0.01], [4.58, 2.44, 7.34], [5.85, 8.71, 0.55], [7.85, 10.84, 10.64], [0.48, 9.74, 2.11], [9.49, 2.81, 8.8], [8.19, 2.27, 2.87], [5.98, 7.72, 9.38], [1.52, 3.61, 8.25], [10.13, 7.81, 1.4], [9.68, 5.34, 0.32], [4.08, 10.21, 5.0], [7.37, 9.03, 5.88], [9.96, 2.68, 0.53], [6.29, 0.55, 7.83], [6.06, 3.68, 3.56], [4.8, 1.36, 3.39], [1.13, 8.35, 8.28], [1.07, 1.88, 4.43], [10.02, 0.02, 9.07], [2.62, 10.19, 0.72], [3.56, 3.58, 2.55], [6.41, 8.86, 3.31], [2.46, 6.37, 9.35], [0.03, 4.26, 2.3], [3.53, 7.79, 7.23], [9.73, 1.92, 5.14], [5.18, 5.43, 7.2], [8.71, 7.86, 3.88], [0.34, 7.13, 4.02], [7.38, 6.63, 0.2], [0.83, 8.79, 10.82], [0.8, 4.29, 10.92], [0.2, 1.4, 7.08], [7.75, 4.56, 1.78], [1.66, 11.07, 9.51]], "Si": [[5.86, 7.28, 10.91], [7.91, 0.67, 3.41], [8.64, 9.07, 6.88], [5.86, 2.05, 8.19], [8.27, 3.84, 8.79], [2.64, 7.77, 8.55], [1.12, 4.56, 7.02], [1.77, 7.17, 3.31], [8.04, 5.16, 0.33], [4.95, 2.79, 2.7], [1.61, 10.93, 1.79], [7.65, 3.8, 3.25], [8.91, 10.16, 9.6], [2.1, 9.81, 10.37], [0.07, 2.14, 5.66], [10.74, 4.08, 0.75], [7.21, 8.11, 4.49], [2.61, 9.93, 4.49], [4.68, 2.03, 11.03], [0.4, 8.4, 1.16]]}}, "density": {"method": "The volume that VASP's r²SCAN+rVV10 gave after the learned potential's quench.", "known_error": "It was 4% from the measured density (root mean square) in 45 oxide glasses and dense films.", "g_per_cm3": 3.65}, "thermal_conductivity": {"method": "Calculated by the harmonic theory of Allen and Feldman, in r²SCAN+rVV10 without spin, by our plane-wave PAW DFT code. That relaxed the cell's atoms again at its volume, to 0.003 eV/Å, and found its force constants by perturbation theory, at 500 eV and Γ. They were interpolated to 4×4×4 wavevectors, with the long-ranged forces of the Born charges. A mode's diffusivity sums its couplings to the others by the heat flux, and we gave that sum's delta function a Gaussian's standard deviation of 1.2 meV, which is four spacings of the lower half of the modes. The modes have Bose–Einstein statistics, and the structure is frozen at every temperature. Anharmonicity, the long free paths of sound waves, any electrons' heat and a film's interfaces are left out.", "known_error": "It usually reads low, and it failed its check on films. For about 55 bulk oxide glasses at room temperature, it gave a median 0.8 of the measured value, and 0.65 to 1.1 for eight in ten. About a quarter of those were measured as diffusivities, which we multiplied by our own heat capacities. For 19 oxide and nitride films the median was 0.8 too, but that range was 0.5 to 1.6, and it predicted the changes between one laboratory's films no better than assuming none. In–Zn and In–Ga–Zn oxides read 0.45 to 0.75, and no oxide of Hf or Zr could be checked. Other temperatures are nearly unchecked, and the cold values can be much lower still, as Si₃N₄'s was at 100 K.", "at_300_k_w_per_m_k": 0.676, "along_x_y_and_z_at_300_k_w_per_m_k": [0.638, 0.673, 0.718], "by_temperature_w_per_m_k": {"100 K": 0.384, "150 K": 0.507, "200 K": 0.585, "250 K": 0.638, "300 K": 0.676, "400 K": 0.727, "500 K": 0.759, "600 K": 0.779}}, "dielectric_response": {"method": "Perturbation theory in r²SCAN+rVV10 by our DFT code, on a shifted 2×2×2 mesh, with the ions' part from the harmonic modes at Γ. One soft mode can dominate that part in a cell.", "known_error": "These weren't themselves checked against measurements. In 356 oxide cells both constants were a median 2% above those of a method in VASP, whose static constant erred by about 25% against measured oxides. That one was 1.6 to 1.8 times too high for five of nine films with much La or Zr, and only 0.4 to 0.6 of the four highest measured constants, those of Nb₂O₅, SrTa₂O₆, LaLuO₃ and a bismuth borate.", "electronic_dielectric_constant": 2.93, "static_dielectric_constant": 11.6, "mean_born_charges_e": {"Ca": 2.4, "La": 3.94, "O": -1.89, "Si": 3.09}}, "run_times": ["r²SCAN+rVV10 relaxation, perturbation theory with a field and Allen–Feldman sums in our DFT code (100 atoms): 522 s on 16 vCPUs (AMD EPYC)."]}